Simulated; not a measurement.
{"formula": "SrAgAsO4", "space_group": "Cmcm", "property": "Seebeck coefficient against doping and temperature", "of": {"carriers": "electrons"}, "method": {"name": "Boltzmann equation at a constant relaxation time, on HSE06's bands with spin–orbit coupling, as our own script fitted them to its levels and r²SCAN's", "program": "The DFT code and BoltzTraP2 26.3.1", "known_error": "In our only tests with gaps over 1 eV in r²SCAN, on three oxides and TiCoSb, whose gaps reach 2.2 eV, it fell short of all 14 measured coefficients, typically by a third."}, "notes": ["BoltzTraP2 interpolated the bands from 226 k-points that symmetry leaves distinct, and misses further points near the edges by about 1 meV.", "Each mass is that of one parabolic band with as many electrons and the same conductivity or Seebeck coefficient.", "The values without an axis are for grains of all orientations side by side.", "While one sign of carrier conducts, the coefficient depends on how the relaxation time changes with energy, and not on its length. The second set of values has scattering in proportion to the density of states, which in doped crystals missed measurements by more, nearly always falling short, and sometimes had the wrong sign.", "The highest power factor is sought among the dopings of 10¹⁷ to 10²¹ per cm³ that give the coefficient the carriers' own sign, and leave the Fermi level within 0.5 eV of the gap.", "Doping only moves the Fermi level in the static crystal's bands, which is crude at 10²¹ per cm³. Phonon drag and polarons are left out, and whether the crystal can be so doped or so heated isn't calculated.", "The remaining notes are on the crystal's structure and ground state.", "r²SCAN puts Cu's and Ag's filled d levels too high, so such a compound's gap is typically 0.8 to 1.5 eV too narrow, and can close."], "caution": "Some of these results are doubtful; see the notes after them.", "structure": {"cell": {"a": 6.1, "b": 9.677, "c": 7.206}, "sites": [["Ag", "4c", 0, 0.3146, 0.25], ["Sr", "4a", 0, 0, 0], ["As", "4c", 0, 0.647, 0.25], ["O", "8f", 0, 0.2521, 0.5593], ["O", "8g", 0.2231, 0.541, 0.25]], "relaxed_in": "r²SCAN", "starting_structure": "a calculated one, made by putting other elements into a structure from the Materials Project or the Crystallography Open Database and relaxing it with the learned potential PET-OMat"}, "values": {"net_doping_per_cm3": [1e+18, 1e+19, 1e+20, 1e+21], "seebeck_coefficient_microvolt_per_K": {"300 K": [-372, -185, -55, null], "600 K": [-462, -268, -102, null], "900 K": [-515, -319, -141, null]}, "seebeck_coefficient_with_scattering_by_density_of_states_microvolt_per_K": {"300 K": [-324, -144, -34, null], "600 K": [-414, -222, -69, null], "900 K": [-466, -271, -100, null]}, "seebeck_coefficient_by_axis_microvolt_per_K": {"a": {"300 K": [-373, -185, -55, null], "600 K": [-462, -268, -102, null], "900 K": [-515, -319, -141, null]}, "b": {"300 K": [-372, -185, -55, null], "600 K": [-462, -268, -103, null], "900 K": [-516, -320, -141, null]}, "c": {"300 K": [-372, -184, -54, null], "600 K": [-462, -267, -102, null], "900 K": [-515, -319, -141, null]}}, "conductivity_over_relaxation_time_1e18_per_ohm_m_s": {"300 K": [0.073, 0.73, 6.9, null], "600 K": [0.071, 0.71, 6.8, null], "900 K": [0.069, 0.69, 6.7, null]}, "conductivity_over_relaxation_time_by_axis_1e18_per_ohm_m_s": {"a": {"300 K": [0.057, 0.57, 5.4, null], "600 K": [0.056, 0.56, 5.4, null], "900 K": [0.055, 0.54, 5.2, null]}, "b": {"300 K": [0.067, 0.66, 6.3, null], "600 K": [0.065, 0.65, 6.2, null], "900 K": [0.063, 0.63, 6.1, null]}, "c": {"300 K": [0.095, 0.94, 8.9, null], "600 K": [0.093, 0.92, 8.8, null], "900 K": [0.09, 0.9, 8.7, null]}}, "fermi_level_above_the_conduction_band_bottom_eV": {"300 K": [-0.04, 0.03, 0.19, null], "600 K": [-0.15, -0.02, 0.18, null], "900 K": [-0.27, -0.08, 0.16, null]}, "conductivity_mass_in_electron_masses": {"300 K": [0.39, 0.39, 0.41, null], "600 K": [0.4, 0.4, 0.41, null], "900 K": [0.41, 0.41, 0.42, null]}, "seebeck_mass_in_electron_masses": {"300 K": [0.39, 0.39, 0.4, null], "600 K": [0.39, 0.39, 0.4, null], "900 K": [0.4, 0.4, 0.4, null]}, "highest_power_factor_over_relaxation_time_1e10_W_per_m_K2_s": {"300 K": 2.6, "600 K": 7.4, "900 K": 13}, "doping_at_that_power_factor_per_cm3": {"300 K": 2e+19, "600 K": 6e+19, "900 K": 1e+20}, "seebeck_coefficient_at_that_power_factor_microvolt_per_K": {"300 K": -131, "600 K": -132, "900 K": -136}, "gap_of_these_bands_eV": 3.1}, "ground_state": {"method": "r²SCAN", "program": "dft", "energy_above_hull_meV_per_atom": 37, "magnetic_order": "none"}, "notes_on_the_results": {"notes": ["The bands are r²SCAN's, corrected by a fit to HSE06's own levels at 38 k-points. Near the edges the fit misses a point that is left out of it by about 1 meV, on average.", "The bands have a gap of 3.10 eV, against a gap of 1.90 eV in r²SCAN with spin–orbit coupling.", "Within 0.3 eV of their bottom, the conduction bands have minima at Γ (one valley).", "A null Seebeck coefficient at one doping is where the Fermi level would lie over 0.5 eV beyond the gap, which wasn't calculated."]}, "run_times": {"this_property": ["r²SCAN+SOC single point with band energies, 7 runs (14 atoms, 48 k-points): from 7 s (bands at 8 k-points) to 47 s (bands at 78 k-points) on 16 vCPUs, summing to 2.2 min.", "Gaussian-process model of a hybrid's correction to the bands, 3 runs: 1 to 2 s each on 4 vCPUs (Intel Xeon), summing to 5 s.", "HSE06+SOC single point with band energies, 3 runs (14 atoms, 3×3×3 k-mesh, light settings): from 64 s (bands at 9 k-points) to 77 s (bands at 12 k-points) on 16 vCPUs (AMD EPYC), summing to 3.4 min.", "BoltzTraP2, band interpolation and Boltzmann transport (14 atoms, 7 bands, 226 irreducible k-points): 7 s on 4 vCPUs (Intel Xeon).", "BoltzTraP2, band interpolation and search for valleys (14 atoms, 7 bands, 226 irreducible k-points): 2 s on 4 vCPUs (Intel Xeon).", "Together these used 91 vCPU-minutes."]}}